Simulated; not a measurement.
{"formula": "BaPdAuGe2", "space_group": "P4/nmm", "property": "optical response and colour of a metal", "method": {"name": "r²SCAN", "program": "dft", "known_error": "In our tests on 21 metals, its reflectance near 633 nm missed the measured one by 4 percentage points in the median, but by 19 to 28 in copper, TiN and AuAl₂, and in an earlier test by 38 in VN."}, "notes": ["The spectrum is that of independent particles, without local fields or spin–orbit coupling. The free electrons' damping isn't calculated, but taken as 0.1 eV. The transitions between bands are smeared by 0.1 eV, and their lifetimes, which would smooth peaks and dips, are left out.", "A reflectance is a flat surface's at normal incidence, and the colour is that of its mirror reflection in daylight. They and ε are means over polarisations. The film is free-standing and has that mean ε, and the sunlight is AM1.5G. The sphere is far smaller than the wavelength, and a value for a range is a mean over photon energy.", "r²SCAN puts the filled d bands of Au too high, so any transitions from them begin too low, in a true metal by some tenths of an eV.", "The lowest plasmon is taken as the first energy at which ε₁ rises through zero with an ε₂ under 2, or under 5 if that zero is sharp. The strongest peak of energy loss can lie far higher. Over 8 eV ε₁ often grazes zero, so the plasmon can be many eV wide, and another zero could have counted. Its energy hasn't been tested against measurement."], "structure": {"origin_choice": 2, "cell": {"a": 4.58, "c": 10.406}, "sites": [["Ba", "2c", 0.25, 0.25, 0.2543], ["Pd", "2c", 0.25, 0.25, 0.6163], ["Au", "2a", 0.75, 0.25, 0], ["Ge", "2b", 0.75, 0.25, 0.5], ["Ge", "2c", 0.25, 0.25, 0.866]], "relaxed_in": "r²SCAN", "starting_structure": "a calculated one from the Open Quantum Materials Database"}, "values": {"unscreened_plasma_energy_of_free_electrons_eV": 4.69, "least_unscreened_plasma_energy_over_polarisations_eV": 3.01, "polarisation_of_plasmon_and_onset": "across c", "lowest_plasmon_eV": 12.0, "interband_onset_eV": null, "reflectance_percent": {"450 nm": 45, "550 nm": 59, "633 nm": 62, "650 nm": 61}, "permittivity_at_633_nm": {"ε1": -7.6, "ε2": 14}, "interband_ε2": {"0.5 eV": 69, "0.75 eV": 39, "1 eV": 26, "1.25 eV": 22, "1.5 eV": 22, "2 eV": 13, "3 eV": 6.1, "5 eV": 6.7}, "plasmonic_quality_−ε1/ε2_at_633_nm": 0.54, "colour_CIELAB": {"L*": 81, "a*": -3, "b*": 13, "C*": 13}, "sunlight_absorbed_by_an_opaque_piece_percent": 38, "daylight_through_a_10_nm_film_percent": 36, "width_of_hyperbolic_range_eV": 0.0, "absorption_of_a_small_sphere_in_water_um2_per_um3": {"400 to 700 nm": 28, "700 to 1350 nm": 6.0}, "mean_interband_ε2_from_800_to_2500_nm": 32}, "ground_state": {"method": "r²SCAN", "program": "dft", "energy_above_hull_meV_per_atom": 37, "magnetic_order": "none"}, "notes_on_the_results": {"notes": ["The free electrons' plasma energy is 4.69 eV (5.3 across c and 3.0 along c). The plasmon is given for light polarised across c, where the crystal conducts best. That polarisation's ε₁ first rises through zero at 3.54 eV, but with an ε₂ of 6.0 that is too damped to count as a plasmon. The lowest zero that is sharp, or has little loss, is the plasmon at 12.00 eV.", "Up to 8 eV, the mean ε₂ of the transitions between bands has a local peak of 7.3 at 4.7 eV. For light polarised across c, the ε₂ of the transitions between bands is already over 1 at 0.3 eV, the lowest energy that is looked at, so no onset is given. A clear window, in which it stays under 1 just above the plasmon, is looked for only where the plasmon lies under 5 eV.", "At 633 nm, by axis, ε is −5.0 + 15i across c and −13 + 12i along c. Depending on the polarisation, it reflects 57% across c and 71% along c, a contrast of 14 points.", "The absorption of a small sphere of it in water has no strong, clear peak between 0.5 and 5 eV, but rises to 59 μm² per μm³ by 5 eV. The sphere's plasmon needs ε₁ near −3.5 and a small ε₂.", "From 7.18 eV to 8 eV, the highest that is looked at, ε₁ is negative for one polarisation and positive for another, and that is the widest of several such stretches. But to count as hyperbolic it has to be larger in size than ε₂ in both, and no such range is 0.05 eV wide. Within that stretch it comes nearest at 7.32 eV, where ε is −1.5 + 4.5i across c and 0.28 + 4.0i along c."]}, "run_times": {"this_property": ["r²SCAN single point with independent-particle optics (10 atoms, 294 k-points, 147-point k-mesh for the optics, 160 bands, k·p interpolation between the k-points): 79 s on 4 vCPUs (AMD EPYC)."]}}